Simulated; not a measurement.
{"formula": "Sb2Te3", "space_group": "R-3m", "property": "the optical frequencies, with the atoms that move in each", "method": {"name": "lattice dynamics at Γ, starting from the crystal as relaxed in optB88-vdW", "program": "VASP 6.6.1", "run_in": "optB88-vdW", "as_run": ["VASP calculated the vibrations at Γ from displacements in optB88-vdW, for the relaxed crystal."], "in_general": "The harmonic frequencies at the zone centre of the primitive cell are calculated in the ground state's own method and magnetic order, for a metal or an insulator. They leave out the longitudinal shift, anharmonicity and the rest of the zone, so they can't show that a crystal is stable. Against 15 or more crystals' measurements, r²SCAN's and HSE06's highest frequency was typically 2 or 3% off, more if soft. Our DFT code gives the force constants, or VASP the forces on displaced atoms, from which our own scripts take them. The scripts impose the crystal's symmetry and the acoustic sum rule, and find the modes."}, "notes": ["VASP calculated the vibrations at Γ from displacements in optB88-vdW, for the relaxed crystal."], "structure": {"cell": {"a": 4.347, "c": 31.195}, "sites": [["Sb", "6c", 0, 0, 0.3975], ["Te", "3a", 0, 0, 0], ["Te", "6c", 0, 0, 0.2143]], "relaxed_in": "optB88-vdW", "starting_structure": "a measured one from the Crystallography Open Database"}, "values": {"lowest_optical_vibration_at_Γ_in_cm⁻¹": 45, "highest_vibration_at_Γ_without_the_longitudinal_shift_in_cm⁻¹": 161}, "notes_on_the_results": {"notes": ["Optical vibrations at Γ in cm⁻¹, each with the element that has the largest share of its kinetic energy: 45 (×2, 57% Sb), 60 (×2, 59% Sb), 65 (64% Te), 97 (×2, 98% Te), 105 (97% Te), 110 (×2, 57% Te), 144 (58% Sb), 161 (64% Sb). In a polar crystal these are the transverse frequencies.", "Each element's frequency in cm⁻¹, if one of its atoms moved in every primitive cell, all in step, with the other atoms held, as a root mean square over sites and directions: Sb 90 and Te 87. The root mean square of all the frequencies at Γ, with the three acoustic ones as zero, is 88 cm⁻¹."]}, "run_times": {"this_calculation": ["VASP, optB88-vdW forces in one displaced cell for Γ phonons, 10 runs (5 atoms): from 1.8 min (338 k-points) to 4.6 min (968 k-points) on 16 vCPUs, summing to 30 min."]}}